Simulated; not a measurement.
{"title": "HF breaking the Si–O back bond of (*O)₃SiF, with H₂O as the proton's relay, on amorphous SiO₂ with 4.1 F per nm², at site 1", "sort": "cleavage of a back bond", "process": "chemical etching, by neutral molecules or atoms in a vacuum, with no ions, light or solvent", "equation": "(*O)₃SiF + HF(g) + H₂O(g) → (*O)₂SiF₂ + *OH + H₂O(g)", "notation": "A star marks an atom that is bound to the rest of the solid, a dot a dangling bond, and (g) one molecule or atom in the gas.", "surface": "amorphous SiO₂ with 4.1 F per nm². The values are those of this slab's site 1 alone, and a glass's other sites can differ widely, even with the same formula.", "molecules": ["HF, hydrogen fluoride", "H₂O, water"], "series": [{"series": "A molecule breaks one of a surface atom's bonds (the etchant: HF; the surface: amorphous SiO₂ with 4.1 F per nm²; the site: 1; the bond: to *O (a back bond); the atom's end groups: F; the atom's bonds to the solid: 3)", "what_changes": "the proton's relay", "here": "H₂O"}, {"series": "A molecule breaks one of a surface atom's bonds (the etchant: HF; the proton's relay: H₂O; the atom's end groups: F; the atom's bonds to the solid: 3; the kind of bond: one to the solid)", "what_changes": "the surface and its site, and where an atom has unlike bonds the one that breaks", "here": "amorphous SiO₂ with 4.1 F per nm²; site 1; (*O)₃SiF; bond to *O (a back bond)"}, {"series": "A molecule breaks one of a surface atom's bonds (the etchant: HF; the proton's relay: H₂O; the surface: amorphous SiO₂ with 4.1 F per nm²; the site: 1; the atom's end groups at first: F; the kind of bond: one to the solid; the earlier steps' gas: HF)", "what_changes": "the number of earlier steps on that atom", "here": "0, (*O)₃SiF, bond to *O (a back bond)"}], "method": {"slab": "The slab was cut from a glass that the learned potential PET-MAD-S 1.6 quenched from the melt, and that r²SCAN+rVV10 relaxed to zero stress. Its lower part is held, and the cut bonds there are capped with H or OH. That potential chose which silanols to condense, and annealed the top, and r²SCAN+rVV10 then chose among several forms. F took the place of every silanol's OH, and one Si bears two. For this record DFT relaxed all but the 34 held atoms of the slab's 95 (Si₂₉H₆O₅₄F₆), in a periodic cell of 12.05 by 12.04 Å at 91° (1.45 nm²) that is 25 Å high. The cell's sides and the held atoms' places were set beforehand, with our DFT code, another plane-wave PAW code.", "dft": "Plane-wave PAW DFT in VASP 6.6.1, with a cutoff of 500 eV, the Γ point alone, Gaussian smearing of 0.01 eV and a dipole correction. Each gas is one molecule in a box, at the same cutoff. The PAW datasets are VASP's F_GW_new, H_GW, O_GW_new and Si, whose projectors are applied in real space on slabs. Structures were converged on r²SCAN+rVV10's own forces, to 0.03 eV/Å unless a doubt says otherwise, by our optimiser, in which a learned potential only chooses the next point. Each energy is then a single point from a fresh start, with its total moment held at a whole number. Where a closed shell on a slab had orbitals that polarise easily, or a narrow gap, a start with opposed moments was tried too, and a triplet if that won, if the gap was narrow or, in r²SCAN+rVV10, if one atom had filled and empty levels close together. A molecule with a small gap was tried at other total moments. Other methods began from r²SCAN+rVV10's moments, and on a slab kept an open shell's total. The lowest state is given, and that search can miss a lower one. The values in HSE06-D3(BJ), rev-vdW-DF2 and RPBE are such single points on r²SCAN+rVV10's structures, and not those methods' own minima or saddles. RPBE has no dispersion term, so can put a state that dispersion binds, as it does a large adsorbed molecule, far too high. Short launches in RPBE start each run, seed its spins, and print the charges of r²SCAN+rVV10's orbitals, which they then hold still. Their energies and forces, of which VASP can warn, aren't used. HSE06's exact exchange is on VASP's coarser grid (PRECFOCK = Fast), which by an estimate puts about 1% of such cases off by 0.02 to 0.05 eV, or over 10% of a small value.", "search": "Paths were searched with the potential PET-MAD (PET-MAD-S 1.6, learned from r²SCAN without spin), with D3(BJ) added. From 3 choices of reacting atoms it relaxed 179 poses with the bonds half made, tried to climb from 26 of them to saddles, and drove the bonds from 16 other starts, and found 42 paths, repeats included. 5 of the lowest paths were then tried in DFT. The record gives one that runs downhill from the gas if there is one, and otherwise the lowest, preferring those without side reactions. Each saddle has a negative curvature in DFT, and was followed down on both sides. A lower path, or another reaction altogether, may exist. Any barrier between the gas and the path's start wasn't searched for in DFT. Beside those counts, a second search from 40 new starts, with another learned potential, offered DFT two further paths. The lowest product was also sought by a second search, from new starts. Adsorbed forms were then sought again, by 234 relaxations on PET-MAD, this time also keeping those in which a proton passes to a base. DFT relaxed none of the new forms.", "clusters": "A value “on a cluster” is the slab's in HSE06-D3(BJ), plus the named method's less HSE06-D3(BJ)'s on H8F2O4Si2, which is cut from each structure around the reacting atoms, with H on its 5 cut bonds. A gas is its own cluster. Those runs are PySCF's, all-electron and scalar-relativistic (X2C), with density fitting and no counterpoise correction. The functionals are in x2c-TZVPPall with added diffuse functions, and the VV10 and rVV10 terms are evaluated on densities that were converged without them. CCSD(T) is on restricted Hartree–Fock orbitals in x2c-TZVPPall, with a frozen core, and without the empty natural orbitals that MP2 and HSE06 hardly fill. MP2 adds those orbitals and the step to x2c-QZVPPall with diffuse functions, without extrapolating. Whatever the cluster leaves out, such as most of a molecule's binding by dispersion, stays the hybrid's. As a test of the cut, the change from r²SCAN+rVV10 to HSE06-D3(BJ) in the barrier differs by 0.10 eV between cluster and slab, or 11% of that value. In six steps of deposition, ωB97M-V's values on a cluster lay a mean 0.07 eV (6%) from its values on the whole slab in our DFT code, mostly binding more, and 0.19 eV (25%) for one adsorption.", "zero_point_terms": "They are harmonic, from the vibrations of 11 atoms at and around the reacting bonds, with all the others held. DFT's are from central differences of 0.03 Å, which soften the turning of an X–H, so that a free H₂'s or HF's reads up to about 200i cm⁻¹. "}, "known_errors": ["Where 17 saddles from the same search were set against experiments, mostly for small molecules on silicon and metals, r²SCAN+rVV10's energy from the gas was off by 0.38 eV on average (70% of their mean size), and too low in 16. Against seven measured activation energies of eliminations from silanes, halodisilanes and germanes in the gas, r²SCAN+rVV10 with zero-point terms was off by 0.18 eV on average (8%), and missed our mark on the changes between like reactions (0.28 eV off, or about 100% of their mean size). On those molecules ωB97M-V (7%) and CCSD(T) (5%) met our marks. The highest step of one atom's removal didn't predict the measured activation energies of eight whole etches of Si and SiO₂, and missed our mark. Three of those, all by halogens or their atoms, had a stage for which no path to a stable product was found, and the other five were off by 0.8 eV on average (about 80%). These checks, and any counts of repeated searches, are from calculations in our DFT code, another code. The quickest 26 of 28 steps that were searched afresh in both codes had the same sort of outcome, though in one a search found only a part of the path. Their r²SCAN+rVV10 barriers and other energies differed by a mean 0.018 eV (under 2%), and by at most 0.05 eV but for two reaction energies (0.13 and 0.28 eV), whose searches probably found different products. The other 2 weren't compared.", "In a random 44 steps with a whole barrier, a harder search from another seed moved that by a mean 0.04 eV (3%), and lowered no highest saddle by over 0.05 eV, but in two it found only a barrier 0.3 or 0.5 eV (5 or 48%) higher. Of eight with a partial or stray path, it lowered one by 1.05 eV (75% of those barriers' mean). Of 11 with no barrier, it gave a saddle in one. ", "Energies are electronic ones, extrapolated to no smearing, with no zero-point, thermal or entropy terms and no spin–orbit coupling. They hold for this slab and coverage, and the slab's size wasn't varied for this case.", "A lower adsorbed form may still lie nearby. "], "reacting_bonds": {"mechanism_searched": "The reacting Si atom gains F, and the O atom from which it parts gains H. The proton goes by way of H₂O, which takes it and gives up one of its own.", "site_and_mechanism": "by a relay", "bonds_to_form": ["Si74–F96", "O98–H97", "O63–H99"], "bonds_to_break": ["F96–H97", "O98–H99", "Si74–O63"]}, "outcome": "One saddle was found on the path.", "values": [{"quantity": "barrier", "definition": "The energy of the saddle less that of the path's start.", "eV": {"r²SCAN+rVV10": 0.92, "CCSD(T) on a cluster": 1.02, "HSE06-D3(BJ)": 0.93, "rev-vdW-DF2": 0.81, "RPBE": 0.81, "ωB97M-V on a cluster": 0.95}, "agreement": "The slab's 3 methods with dispersion span 0.12 eV, or 13% of r²SCAN+rVV10's value.", "zero_point_term_to_add_eV": {"r²SCAN+rVV10": -0.03}}, {"quantity": "saddle's energy from the gas", "definition": "The energy of the saddle less that of the reactants apart. It's negative where the saddle lies below the gas's level.", "eV": {"r²SCAN+rVV10": -0.24, "CCSD(T) on a cluster": 0.15, "HSE06-D3(BJ)": -0.01, "rev-vdW-DF2": -0.19, "RPBE": 0.72, "ωB97M-V on a cluster": 0.01}, "agreement": "The slab's 3 methods with dispersion agree on the sign, and span 0.23 eV, or 96% of r²SCAN+rVV10's value. RPBE, without dispersion, has the opposite sign to r²SCAN+rVV10. CCSD(T) on a cluster has the opposite sign to r²SCAN+rVV10.", "zero_point_term_to_add_eV": {"r²SCAN+rVV10": 0.14}}, {"quantity": "reverse barrier", "definition": "The energy of the saddle less that of the path's end.", "eV": {"r²SCAN+rVV10": 1.6, "CCSD(T) on a cluster": 1.87, "HSE06-D3(BJ)": 1.76, "rev-vdW-DF2": 1.58, "RPBE": 2.19, "ωB97M-V on a cluster": 1.76}, "agreement": "The slab's 3 methods with dispersion span 0.18 eV, or 11% of r²SCAN+rVV10's value.", "zero_point_term_to_add_eV": {"r²SCAN+rVV10": -0.02}}, {"quantity": "adsorption energy", "definition": "The energy of the path's start less that of the reactants apart. It's negative where the gas binds, before it reacts. Only places near the reacting sites were searched.", "eV": {"r²SCAN+rVV10": -1.16, "CCSD(T) on a cluster": -0.87, "HSE06-D3(BJ)": -0.95, "rev-vdW-DF2": -1.0, "RPBE": -0.09, "ωB97M-V on a cluster": -0.94}, "agreement": "The slab's 3 methods with dispersion agree on the sign, and span 0.21 eV, or 18% of r²SCAN+rVV10's value. RPBE, without dispersion, has the same sign as r²SCAN+rVV10.", "zero_point_term_to_add_eV": {"r²SCAN+rVV10": 0.17}}, {"quantity": "reaction energy", "definition": "The energy of the products apart less that of the reactants apart. It's negative where the step releases energy. The surface after was relaxed from this path's end, and may not be in its lowest form.", "eV": {"r²SCAN+rVV10": -1.23, "CCSD(T) on a cluster": -1.17, "HSE06-D3(BJ)": -1.19, "rev-vdW-DF2": -1.17, "RPBE": -1.23, "ωB97M-V on a cluster": -1.19}, "agreement": "The slab's 3 methods with dispersion agree on the sign, and span 0.06 eV, or 5% of r²SCAN+rVV10's value. RPBE, without dispersion, has the same sign as r²SCAN+rVV10.", "zero_point_term_to_add_eV": {"r²SCAN+rVV10": 0.08}}, {"quantity": "reaction energy to the lowest product found", "definition": "The same equation's energy, to the lowest product of a separate search over sites and conformers, which a learned potential proposed and DFT relaxed. No path to that product was calculated. This case's series take this value. Its route or site: by a relay. In it Si74 is bonded to F96, F94, O77 and O63; O78 is bonded to H99 and Si71; F96 is bonded to Si74; H99 is bonded to O78.", "eV": {"r²SCAN+rVV10": -1.33, "HSE06-D3(BJ)": -1.33, "rev-vdW-DF2": -1.28, "RPBE": -1.31}, "agreement": "The slab's 3 methods with dispersion agree on the sign, and span 0.05 eV, or 4% of r²SCAN+rVV10's value. RPBE, without dispersion, has the same sign as r²SCAN+rVV10."}, {"quantity": "reaction energy before anything leaves", "definition": "The energy of the path's end less that of the reactants apart.", "eV": {"r²SCAN+rVV10": -1.85, "CCSD(T) on a cluster": -1.72, "HSE06-D3(BJ)": -1.77, "rev-vdW-DF2": -1.77, "RPBE": -1.48, "ωB97M-V on a cluster": -1.75}, "agreement": "The slab's 3 methods with dispersion agree on the sign, and span 0.08 eV, or 4% of r²SCAN+rVV10's value. RPBE, without dispersion, has the same sign as r²SCAN+rVV10.", "zero_point_term_to_add_eV": {"r²SCAN+rVV10": 0.16}}, {"quantity": "desorption energy of what leaves", "definition": "The energy of the products apart less that of the path's end. It includes the surface's relaxation afterwards, and no barrier to it was searched for.", "eV": {"r²SCAN+rVV10": 0.62, "CCSD(T) on a cluster": 0.55, "HSE06-D3(BJ)": 0.59, "rev-vdW-DF2": 0.6, "RPBE": 0.25, "ωB97M-V on a cluster": 0.56}, "agreement": "The slab's 3 methods with dispersion agree on the sign, and span 0.03 eV, or 5% of r²SCAN+rVV10's value. RPBE, without dispersion, has the same sign as r²SCAN+rVV10.", "zero_point_term_to_add_eV": {"r²SCAN+rVV10": -0.08}}], "rate_constants": {"about": "log₁₀ of rates in s⁻¹ over one saddle at one site, by harmonic transition-state theory. Each takes its method's energies, and r²SCAN+rVV10's quantum vibrations of the atoms that the zero-point terms cover, with those under 50 cm⁻¹ raised to that. The spread is that of the methods with dispersion. It isn't the whole error, since tunnelling, other paths, anharmonic motion and the other atoms' entropy are left out. None is given where a barrier is too low for the theory, or from a molecule that the method binds by under 3kT. They haven't been checked against measurements, and aren't rates of growth or etching.", "tables": [{"of": "From the path's start over the saddle. The molecule can desorb instead, so this doesn't rank gases by how readily they react.", "rates": [{"celsius": 25, "log10_per_second": {"r²SCAN+rVV10": -3.4, "CCSD(T) on a cluster": -5.1, "HSE06-D3(BJ)": -3.6, "rev-vdW-DF2": -1.5, "RPBE": null, "ωB97M-V on a cluster": -3.8}, "spread_in_decades": 3.6}, {"celsius": 250, "log10_per_second": {"r²SCAN+rVV10": 2.9, "CCSD(T) on a cluster": 1.9, "HSE06-D3(BJ)": 2.8, "rev-vdW-DF2": 4.0, "RPBE": null, "ωB97M-V on a cluster": 2.6}, "spread_in_decades": 2.1}, {"celsius": 600, "log10_per_second": {"r²SCAN+rVV10": 6.2, "CCSD(T) on a cluster": 5.6, "HSE06-D3(BJ)": 6.1, "rev-vdW-DF2": 6.8, "RPBE": null, "ωB97M-V on a cluster": 6.0}, "spread_in_decades": 1.2}]}, {"of": "Backwards from the path's end over the saddle. The molecule can desorb instead, so this doesn't rank gases by how readily they react.", "rates": [{"celsius": 25, "log10_per_second": {"r²SCAN+rVV10": -15.7, "CCSD(T) on a cluster": -20.3, "HSE06-D3(BJ)": -18.4, "rev-vdW-DF2": -15.4, "RPBE": -25.7, "ωB97M-V on a cluster": -18.3}, "spread_in_decades": 4.9}, {"celsius": 250, "log10_per_second": {"r²SCAN+rVV10": -4.6, "CCSD(T) on a cluster": -7.2, "HSE06-D3(BJ)": -6.1, "rev-vdW-DF2": -4.4, "RPBE": -10.3, "ωB97M-V on a cluster": -6.1}, "spread_in_decades": 2.8}, {"celsius": 600, "log10_per_second": {"r²SCAN+rVV10": 1.2, "CCSD(T) on a cluster": -0.3, "HSE06-D3(BJ)": 0.3, "rev-vdW-DF2": 1.4, "RPBE": null, "ωB97M-V on a cluster": 0.3}, "spread_in_decades": 1.7}]}]}, "states": {"about": "All of these are r²SCAN+rVV10's, unless a key names another method. An atom's number is its place in the cell, and a bonded neighbour is any atom within about 1.3 times the sum of the covalent radii, which at a saddle can be a mere contact. Energies count from the surface before the step, with any arriving gas far away. An imaginary wavenumber is from DFT's curvature along a direction that the optimiser's model gave, so its size is roughly a lower limit. Stiff vibrations are the harmonic ones above 1300 cm⁻¹, of the atoms around the reacting bonds alone. A slab's gap and edges are those of the whole thin slab at its k-points, surface states and underside included, so they aren't the material's own. Where a molecule has no bound empty level, its LUMO is a state of its box. The dipole is the whole cell's, and is positive where its positive end is on top. Bader's charges are from VASP's smooth valence density, in basins that critic2 found, and in tests lay up to 0.23 e from those of our DFT code (about 6% of Si's, and 10% of H's). ", "in_order": [{"state": "the surface before the step", "is": "a minimum", "lengths_Å": {"Si74–O63": 1.64}, "bonded_neighbours_Å": {"O63": "Si48 1.62, Si74 1.64", "Si74": "F94 1.56, O77 1.61, O78 1.62, O63 1.64"}, "bader_charges_e": {"O63": -1.62, "Si74": 3.26}, "gap_eV": {"r²SCAN+rVV10": 6.49, "HSE06-D3(BJ)": 7.63}, "band_edges_from_the_vacuum_eV": {"r²SCAN+rVV10": {"highest_filled": -8.84, "lowest_empty": -2.35}, "HSE06-D3(BJ)": {"highest_filled": -9.82, "lowest_empty": -2.19}}, "dipole_e_Å": -0.9, "angles_deg": {"Si74–O63–Si48": 125}}, {"state": "the first arriving gas", "is": "a molecule of HF", "lengths_Å": {"F96–H97": 0.92}, "stiff_vibrations_per_cm": [4055], "bonded_neighbours_Å": {"F96": "H97 0.92", "H97": "F96 0.92"}, "bader_charges_e": {"F96": -0.77, "H97": 0.77}, "homo_lumo_gap_eV": {"r²SCAN+rVV10": 9.72, "HSE06-D3(BJ)": 10.73}}, {"state": "the second arriving gas", "is": "a molecule of H₂O", "lengths_Å": {"O98–H99": 0.96}, "stiff_vibrations_per_cm": [1629, 3778, 3882], "bonded_neighbours_Å": {"O98": "H99 0.96, H100 0.96", "H99": "O98 0.96"}, "bader_charges_e": {"O98": -1.25, "H99": 0.62}, "homo_lumo_gap_eV": {"r²SCAN+rVV10": 7.19, "HSE06-D3(BJ)": 7.95}}, {"state": "the path's start", "is": "a minimum", "energy_eV": -1.16, "lengths_Å": {"Si74–F96": 3.66, "O98–H97": 1.49, "O63–H99": 2.47, "F96–H97": 0.98, "O98–H99": 0.96, "Si74–O63": 1.64}, "stiff_vibrations_per_cm": [1597, 2870, 3670, 3810], "bonded_neighbours_Å": {"O63": "Si48 1.63, Si74 1.64", "Si74": "F94 1.57, O77 1.61, O78 1.62, O63 1.64", "F96": "H97 0.98", "H97": "F96 0.98", "O98": "H99 0.96, H100 0.97", "H99": "O98 0.96"}, "bader_charges_e": {"O63": -1.62, "Si74": 3.26, "F96": -0.82, "H97": 0.76, "O98": -1.28, "H99": 0.66, "sum over the atoms from the gas": -0.01}, "gap_eV": {"r²SCAN+rVV10": 6.4, "HSE06-D3(BJ)": 7.57}, "dipole_e_Å": -0.79}, {"state": "the saddle", "is": "a saddle", "energy_eV": -0.24, "lengths_Å": {"Si74–F96": 1.73, "O98–H97": 1.02, "O63–H99": 1.39, "F96–H97": 1.49, "O98–H99": 1.09, "Si74–O63": 1.78}, "angles_deg": {"H97–F96–Si74": 125, "O63–Si74–F96": 85, "F96–H97–O98": 142, "H99–O98–H97": 92, "O98–H99–O63": 160, "Si74–O63–H99": 114}, "imaginary_wavenumber_per_cm": 260, "stiff_vibrations_per_cm": [1301, 1399, 1625, 2050, 2937, 3695], "bonded_neighbours_Å": {"O63": "Si48 1.64, Si74 1.78", "Si74": "F94 1.60, F96 1.73, O77 1.64, O78 1.73, O63 1.78", "F96": "Si74 1.73", "H97": "O98 1.02", "O98": "H100 0.97, H97 1.02, H99 1.09", "H99": "O98 1.09"}, "bader_charges_e": {"O63": -1.57, "Si74": 3.28, "F96": -0.83, "H97": 0.73, "O98": -1.29, "H99": 0.68}, "gap_eV": {"r²SCAN+rVV10": 5.93, "HSE06-D3(BJ)": 7.09}, "dipole_e_Å": -1.13}, {"state": "the path's end", "is": "a minimum", "energy_eV": -1.85, "lengths_Å": {"Si74–F96": 1.57, "O98–H97": 0.96, "O63–H99": 0.99, "F96–H97": 4.58, "O98–H99": 1.66, "Si74–O63": 3.98}, "stiff_vibrations_per_cm": [1631, 3304, 3722, 3840], "bonded_neighbours_Å": {"O63": "H99 0.99, Si48 1.59", "Si74": "F96 1.57, F94 1.57, O78 1.60, O77 1.61", "F96": "Si74 1.57", "H97": "O98 0.96", "O98": "H97 0.96, H100 0.97", "H99": "O63 0.99"}, "bader_charges_e": {"O63": -1.52, "Si74": 3.28, "F96": -0.83, "H97": 0.66, "O98": -1.28, "H99": 0.72}, "gap_eV": {"r²SCAN+rVV10": 6.31, "HSE06-D3(BJ)": 7.44}, "dipole_e_Å": -0.77}, {"state": "the surface after the step", "is": "a minimum", "lengths_Å": {"Si74–F96": 1.57, "O63–H99": 0.96, "Si74–O63": 4.02}, "stiff_vibrations_per_cm": [3863], "bonded_neighbours_Å": {"O63": "H99 0.96, Si48 1.61", "Si74": "F96 1.57, F94 1.57, O78 1.60, O77 1.61", "F96": "Si74 1.57", "H99": "O63 0.96"}, "bader_charges_e": {"O63": -1.46, "Si74": 3.28, "F96": -0.83, "H99": 0.67}, "gap_eV": {"r²SCAN+rVV10": 6.52, "HSE06-D3(BJ)": 7.66}, "band_edges_from_the_vacuum_eV": {"r²SCAN+rVV10": {"highest_filled": -8.9, "lowest_empty": -2.38}, "HSE06-D3(BJ)": {"highest_filled": -9.87, "lowest_empty": -2.21}}, "dipole_e_Å": -0.9}, {"state": "the leaving gas", "is": "a molecule of H₂O", "lengths_Å": {"O98–H97": 0.96}, "stiff_vibrations_per_cm": [1631, 3779, 3883], "bonded_neighbours_Å": {"H97": "O98 0.96", "O98": "H97 0.96, H100 0.96"}, "bader_charges_e": {"H97": 0.62, "O98": -1.24}, "homo_lumo_gap_eV": {"r²SCAN+rVV10": 7.2, "HSE06-D3(BJ)": 7.96}}]}, "structures": {"about": "Positions in Å of the reacting groups and the atoms that hold them, with the vacuum along +z. The minima and saddles are r²SCAN+rVV10's. The slab is periodic in its plane, so two bonded atoms may be printed a cell apart.", "the path's start": "Si48 7.59 2.46 11.97; O63 7.09 2.85 13.47; Si74 7.37 1.92 14.79; O77 6.20 0.82 14.89; O78 8.75 1.07 14.82; F94 7.28 2.86 16.03; F96 4.64 1.62 12.36; H97 4.45 2.39 12.94; O98 4.22 3.58 13.81; H99 5.00 4.14 13.83; H100 3.47 4.13 13.53", "the saddle": "Si48 7.65 2.44 11.94; O63 6.99 2.79 13.40; Si74 7.23 2.03 15.00; O77 6.14 0.81 15.11; O78 8.49 0.99 14.45; F94 8.10 2.51 16.24; F96 6.03 3.16 15.53; H97 5.17 3.99 14.63; O98 5.08 4.30 13.66; H99 5.89 3.63 13.34; H100 4.21 4.07 13.30", "the path's end": "Si48 7.50 2.59 11.99; O63 6.84 3.27 13.27; Si74 8.07 0.76 16.09; O77 6.93 0.33 15.03; O78 9.52 0.28 15.63; F94 7.76 0.09 17.48; F96 8.01 2.31 16.28; H97 4.58 4.85 14.63; O98 4.63 4.64 13.69; H99 5.95 3.71 13.31; H100 3.73 4.50 13.40"}, "notes_on_the_results": {"doubts": ["This is one patch of 1.5 nm² of one glass, whose sites differ from each other and from other patches'. It has strained small rings, and hollows about 5 Å deep. Its highest filled level lies at its back."]}, "run_times": ["search for the lowest product with the learned potential PET-MAD and D3(BJ), 2 runs (97 to 100 atoms): 328 to 467 s each on 16 vCPUs (AMD EPYC, Intel Xeon).", "search for the step's paths with the learned potential PET-MAD and D3(BJ) (100 atoms): 2,627 s on 16 vCPUs (AMD EPYC).", "starts for a second search with the learned potential PET-MAD and D3(BJ) (100 atoms): 334 s on 8 vCPUs (Intel Xeon).", "searches for saddles and their ends with a learned potential, and not DFT (100 atoms): 137 s on one shared H100.", "single points on a second search's paths with the learned potential PET-MAD and D3(BJ) (100 atoms): 150 s on 4 vCPUs (AMD EPYC).", "first guesses at the step's saddles with the learned potential PET-MAD and D3(BJ) (97 atoms): 384 s on 16 vCPUs (AMD EPYC).", "relaxations with a learned potential, and not DFT (97 atoms): 49 s on one shared H100.", "checks of the proposed structures with the learned potential PET-MAD and D3(BJ) (97 atoms): 27 s on 8 vCPUs (Intel Xeon).", "search for adsorbed complexes with the learned potential PET-MAD and D3(BJ), 2 runs (100 atoms): 462 to 534 s each on 16 vCPUs (AMD EPYC, Intel Xeon).", "single points of a molecule or a capped cluster in HSE06-D3(BJ), ωB97M-V, r²SCAN+rVV10, in a triple-zeta basis, in PySCF, 8 runs (2 to 16 atoms): 10 to 107 s each on 8 vCPUs (AMD EPYC, Intel Xeon).", "CCSD(T) of a molecule or a capped cluster in a triple-zeta basis, with MP2 in a quadruple-zeta one, in PySCF, 4 runs (2 to 11 atoms): 6 to 88 s each on 8 vCPUs (AMD EPYC, Intel Xeon).", "CCSD(T) of a molecule or a capped cluster in a triple-zeta basis, with MP2 in a quadruple-zeta one, in PySCF, 4 runs (13 to 16 atoms): 131 to 478 s each on 16 vCPUs (AMD EPYC, Intel Xeon)."]}